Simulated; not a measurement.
{"material": "Ir on CdZnTe₂(001)", "family": "semiconductors under one contact", "design": {"semiconductor": "CdZnTe2", "face": "(001)", "contact": "Ir"}, "name": "Ir on CdZnTe₂(001)", "semiconductor": "CdZnTe2", "semiconductor_face": "(001)", "contact": "Ir", "contact_structure": "fcc", "contact_space_group": "Fm-3m", "spin": "none, so any magnetic order is left out", "terminating_element": null, "segregated_element": null, "method": "Periodic cells of alternating semiconductor and contact, each with two interfaces and its own orientation of the contact, which takes the strain. The learned potential PET-MAD chose each cell's endings and arrangement. Our DFT code then relaxed all but the semiconductor's middle in r²SCAN (PAW, 480 eV). A barrier joins r²SCAN's Fermi level to the bulk's HSE06 band edges through the electrostatic potential in that middle, with spin–orbit coupling in the valence edge. It and the interface energy are means of the cell's two interfaces. The interface energy is against the bulk semiconductor and the strained contact, whose strain energy is the learned potential's, at the chemical potentials given, which are in the middle of any range that is left free, and against the pure element for any added atoms. That with no reservoir has each cell at the potentials that favour it least, of those that the two crystals allow with the difference between the two mixed elements held as given. A relaxation has settled once its forces are under 0.12 eV/Å and the next step promises under 0.03 eV, or once they are under 0.35 eV/Å and two steps have gained under 0.03 eV.", "check_against_measurements": {"summary": "The calculated electron barriers were compared with 84 published values, for cleanly laid metals and a few silicides on 16 semiconductors, and their difference between two semiconductors under one contact was 0.42 eV off (root mean square), or 0.38 eV without two partly finished cases. Diamond, SiC, GaN and ZnO were then set aside, as their barriers had been 0.6 to 1.2 eV off in separate checks of changing the contact, and on the other eleven it was 0.30 eV off, against 0.58 eV for predicting none, with barriers that were 0.16 eV too low on average, and nearly 0.4 eV on ZnS, ZnTe and CdTe. The difference between two contacts on one III–V crystal was worse than predicting none, and so was that between two nitrides or other such compounds on Si or Ge. On Ge, counting a later comparison, six of the seven contacts that were calculated under 0.35 eV measure 0.49 to 0.60. The ordered alloys, InAs, GaSb, AlSb, AlP, BP, BAs, BeTe, CdSe, the polar faces of CdS, compound contacts on any of these but Si and Ge, hole barriers, interface energies and the effect of changing the face are unchecked.", "properties": {"electron barrier": {"bar": "missed, with an error in a change of 0.42 eV, against a bar of 0.40 and 1.50 for predicting no change, once two partly finished cases are counted", "least_change_taken_as_resolved": "0.45 eV"}}, "failed": {"a barrier's change between two contacts on one III–V crystal": "an error in a change of 0.22 eV, against a bar of 0.40 and 0.17 for predicting no change", "a barrier's change between two nitrides or other such compounds on Si or Ge": "an error in a change of 0.36 eV, against a bar of 0.40 and 0.26 for predicting no change"}}, "notes": ["every interface is clean and at 0 K; the search lets the outer 3 to 4 Å of each crystal mix, which for a reactive metal can take up most or all of the contact, as that may be only 11 Å thick", "the search is short and can miss the lowest arrangement, and the barriers have no image lowering or band bending", "the k-mesh is shifted to leave out the zone's centre, so states at a band's very edge aren't sampled; a negative barrier means that the Fermi level lies in the band, and its size is rough", "VASP supplied the band edges' small steps from the k-mesh to the true extrema, and the spin–orbit shift", "the two mixed elements' chemical potentials differ as the energies of formation of CdTe and ZnTe do, or as nearly as the contact allows", "CdZnTe₂ is an ordered crystal, which stands for the alloy with equal parts", "a parent compound's calculated gap is 0.2 to 0.4 eV too narrow, so this crystal's is probably narrower than the real alloy's"], "caution": "Some of these results are doubtful; see the notes after them.", "electron_barrier_eV": 0.8, "hole_barrier_eV": 0.68, "hse06_band_gap_eV": 1.48, "interface_energy_J_per_m2": 1.33, "interface_energy_with_no_reservoir_J_per_m2": 1.48, "values_are": "means over the cells", "cells_without_a_result": 0, "barrier_standard_error_eV": 0.12, "barrier_standard_error_is": "from the difference between a cell's two interfaces", "chemical_potentials_against_the_elements_eV": {"Cd": -0.56, "Zn": -0.56, "Te": -0.56, "Ir": 0.0}, "cells": [{"contact_face": "(100)", "contact_strains_percent": [1.9, 1.9], "area_angstrom2": 99.8, "formula": "Cd20Ir91Te43Zn22", "electron_barrier_eV": 0.58, "hole_barrier_eV": 0.89, "interface_energy_J_per_m2": 1.3, "rough_electron_barriers_at_the_semiconductors_upper_and_lower_faces_from_the_field_in_its_middle_eV": [0.72, 0.45], "depth_of_the_deepest_atom_whose_bonding_differs_from_the_bulks_angstrom": 3.5, "k_mesh": [4, 4, 1], "largest_force_eV_per_angstrom": 0.097, "relaxation_settled": true, "thickest_mixed_layer_angstrom": 0.0, "contact_atoms": 91, "contact_atoms_over_3.6_angstrom_from_the_semiconductors": 64, "structure_from_the_learned_potential": {"lattice_angstrom": [[4.468, 8.936, 0.0], [-8.936, 4.468, 0.0], [2.004, -2.841, 39.494]], "species": ["Ir", "Ir", "Ir", "Ir", "Ir", "Ir", "Ir", "Ir", "Ir", "Ir", "Ir", "Ir", "Ir", "Ir", "Ir", "Ir", "Ir", "Ir", "Ir", "Ir", "Ir", "Ir", "Ir", "Ir", "Ir", "Ir", "Te", "Te", "Te", "Zn", "Te", "Cd", "Cd", "Cd", "Cd", "Cd", "Te", "Te", "Te", "Te", "Te", "Zn", "Zn", "Zn", "Zn", "Zn", "Te", "Te", "Te", "Te", "Te", "Cd", "Cd", "Cd", "Cd", "Cd", "Te", "Te", "Te", "Te", "Te", "Zn", "Zn", "Zn", "Zn", "Zn", "Te", "Te", "Te", "Te", "Te", "Cd", "Cd", "Cd", "Cd", "Cd", "Te", "Te", "Te", "Te", "Te", "Zn", "Zn", "Zn", "Zn", "Zn", "Te", "Te", "Te", "Te", "Te", "Cd", "Cd", "Cd", "Cd", "Cd", "Te", "Zn", "Te", "Te", "Te", "Te", "Zn", "Zn", "Te", "Zn", "Zn", "Te", "Zn", "Te", "Te", "Ir", "Ir", "Ir", "Ir", "Ir", "Ir", "Ir", "Ir", "Ir", "Ir", "Ir", "Ir", "Ir", "Ir", "Ir", "Ir", "Ir", "Ir", "Ir", "Ir", "Ir", "Ir", "Ir", "Ir", "Ir", "Ir", "Ir", "Ir", "Ir", "Ir", "Ir", "Ir", "Ir", "Ir", "Ir", "Ir", "Ir", "Ir", "Ir", "Ir", "Ir", "Ir", "Ir", "Ir", "Ir", "Ir", "Ir", "Ir", "Ir", "Ir", "Ir", "Ir", "Ir", "Ir", "Ir", "Ir", "Ir", "Ir", "Ir", "Ir", "Ir", "Ir", "Ir", "Ir", "Ir"], "cartesian_positions_angstrom": [[-5.216, 3.877, -15.831], [-6.634, 6.319, -15.811], [-3.192, 11.444, -15.813], [-0.124, 0.486, -15.801], [-5.602, 10.068, -15.801], [-1.82, 9.034, -15.79], [-4.194, 7.699, -15.797], [1.985, 8.04, -15.784], [0.605, 10.436, -15.769], [0.913, 4.253, -15.763], [-2.835, 5.266, -15.76], [-0.444, 6.63, -15.751], [-1.458, 2.866, -15.738], [-4.748, 5.804, -14.014], [-7.125, 4.407, -13.997], [-5.062, 11.958, -13.976], [0.092, 8.539, -13.954], [-6.095, 8.201, -13.941], [-1.301, 10.976, -13.937], [-3.718, 9.577, -13.915], [1.49, 6.158, -13.903], [-3.354, 3.371, -13.897], [0.44, 2.331, -13.884], [-2.364, 7.129, -13.883], [2.467, 9.901, -13.827], [-0.995, 4.759, -13.791], [-5.266, 4.0, -12.186], [-1.771, 9.115, -12.178], [0.02, 0.346, -12.163], [-5.332, 10.297, -12.101], [0.986, 4.234, -12.131], [-4.675, 7.412, -11.831], [1.477, 7.914, -11.728], [-2.084, 2.712, -11.566], [-1.882, 5.951, -11.385], [-2.222, 10.999, -9.775], [-4.874, 11.023, -9.454], [0.133, 6.771, -9.433], [-0.109, 2.363, -9.381], [-4.128, 6.627, -9.293], [-4.08, 2.172, -9.205], [-4.454, 4.418, -7.801], [-4.488, 8.838, -7.85], [-0.069, 0.194, -7.871], [0.024, 4.502, -7.872], [0.006, 8.848, -7.795], [-6.702, 4.468, -6.376], [2.234, 4.468, -6.376], [2.234, 8.936, -6.376], [-2.234, 4.468, -6.376], [-2.234, 8.936, -6.376], [-2.234, 11.169, -4.653], [-6.702, 6.702, -4.653], [2.234, 6.702, -4.653], [-2.234, 2.234, -4.653], [-2.234, 6.702, -4.653], [0.0, 11.169, -2.929], [-4.468, 6.702, -2.929], [-4.468, 11.169, -2.929], [0.0, 2.234, -2.929], [0.0, 6.702, -2.929], [-4.468, 4.468, -1.464], [-4.468, 8.936, -1.464], [0.0, 0.0, -1.464], [0.0, 4.468, -1.464], [0.0, 8.936, -1.464], [-6.702, 4.468, 0.0], [2.234, 4.468, 0.0], [2.234, 8.936, 0.0], [-2.234, 4.468, 0.0], [-2.234, 8.936, 0.0], [-2.234, 11.169, 1.724], [-6.702, 6.702, 1.724], [2.234, 6.702, 1.724], [-2.234, 2.234, 1.724], [-2.234, 6.702, 1.724], [0.0, 11.169, 3.447], [-4.468, 6.702, 3.447], [-4.468, 11.169, 3.447], [0.0, 2.234, 3.447], [0.0, 6.702, 3.447], [-4.468, 4.468, 4.912], [-4.468, 8.936, 4.912], [0.0, 0.0, 4.912], [0.0, 4.468, 4.912], [0.0, 8.936, 4.912], [-6.702, 4.468, 6.376], [2.234, 4.468, 6.376], [2.234, 8.936, 6.376], [-2.234, 4.468, 6.376], [-2.234, 8.936, 6.376], [-1.919, 11.138, 8.086], [-6.522, 6.733, 8.087], [2.127, 6.685, 8.055], [-2.325, 2.275, 8.077], [-2.322, 6.658, 8.259], [-4.37, 11.052, 9.465], [0.048, 0.105, 9.587], [0.042, 6.548, 9.843], [-0.055, 2.591, 9.78], [-4.61, 6.755, 10.048], [0.161, 11.109, 10.084], [-5.752, 6.112, 12.405], [0.542, 6.171, 12.366], [-2.266, 4.955, 12.372], [-4.795, 3.373, 12.417], [1.287, 9.978, 12.413], [-1.361, 8.69, 12.409], [-0.673, 2.504, 12.417], [-5.072, 9.549, 12.473], [-8.346, 4.332, 12.465], [3.106, 9.482, 14.131], [-2.733, 2.945, 14.146], [0.722, 8.103, 14.165], [-1.684, 6.753, 14.173], [-7.824, 6.404, 14.163], [-0.287, 4.343, 14.172], [-6.461, 3.971, 14.205], [-4.116, 5.354, 14.231], [-4.46, 11.487, 14.224], [-0.677, 10.516, 14.239], [-3.107, 9.142, 14.255], [2.069, 5.701, 14.273], [-5.473, 7.743, 14.307], [1.229, 10.003, 16.057], [-0.828, 2.422, 16.052], [2.586, 7.595, 16.064], [-8.399, 4.513, 16.067], [-2.193, 4.832, 16.079], [1.555, 3.803, 16.079], [-1.167, 8.6, 16.09], [0.164, 6.228, 16.088], [-4.596, 3.458, 16.09], [-3.594, 7.237, 16.104], [-2.567, 11.026, 16.102], [-6.0, 5.83, 16.108], [-4.975, 9.655, 16.149], [3.11, 9.477, 17.96], [-2.717, 2.927, 17.988], [-0.667, 10.522, 17.988], [-6.511, 3.961, 17.993], [-7.893, 6.396, 17.991], [-0.327, 4.313, 17.966], [-1.716, 6.726, 17.996], [-4.091, 5.358, 17.989], [-5.483, 7.737, 18.002], [2.058, 5.711, 17.999], [0.714, 8.099, 17.99], [-3.058, 9.132, 17.986], [-4.444, 11.554, 17.984], [-0.84, 2.432, 19.898], [-2.218, 4.836, 19.897], [-4.617, 3.46, 19.893], [-6.0, 5.87, 19.899], [1.566, 3.804, 19.896], [0.186, 6.201, 19.895], [-1.175, 8.615, 19.892], [-3.596, 7.249, 19.9], [-4.966, 9.658, 19.902], [2.598, 7.585, 19.893], [1.228, 9.987, 19.894], [-2.559, 11.024, 19.899], [-8.396, 4.498, 19.894], [-0.318, 4.302, 21.798], [-1.703, 6.738, 21.793], [-4.117, 5.345, 21.804], [-5.492, 7.78, 21.807], [2.081, 5.696, 21.829], [0.699, 8.092, 21.802], [-0.677, 10.506, 21.817], [-3.069, 9.118, 21.792], [-4.456, 11.562, 21.797], [3.135, 9.462, 21.798], [-2.733, 2.965, 21.796], [-6.501, 3.986, 21.803], [-7.889, 6.378, 21.832]]}, "structure_relaxed_in_r2scan": {"lattice_angstrom": [[4.468, 8.936, 0.0], [-8.936, 4.468, 0.0], [2.006, -2.846, 39.448]], "species": ["Ir", "Ir", "Ir", "Ir", "Ir", "Ir", "Ir", "Ir", "Ir", "Ir", "Ir", "Ir", "Ir", "Ir", "Ir", "Ir", "Ir", "Ir", "Ir", "Ir", "Ir", "Ir", "Ir", "Ir", "Ir", "Ir", "Te", "Te", "Te", "Zn", "Te", "Cd", "Cd", "Cd", "Cd", "Cd", "Te", "Te", "Te", "Te", "Te", "Zn", "Zn", "Zn", "Zn", "Zn", "Te", "Te", "Te", "Te", "Te", "Cd", "Cd", "Cd", "Cd", "Cd", "Te", "Te", "Te", "Te", "Te", "Zn", "Zn", "Zn", "Zn", "Zn", "Te", "Te", "Te", "Te", "Te", "Cd", "Cd", "Cd", "Cd", "Cd", "Te", "Te", "Te", "Te", "Te", "Zn", "Zn", "Zn", "Zn", "Zn", "Te", "Te", "Te", "Te", "Te", "Cd", "Cd", "Cd", "Cd", "Cd", "Te", "Zn", "Te", "Te", "Te", "Te", "Zn", "Zn", "Te", "Zn", "Zn", "Te", "Zn", "Te", "Te", "Ir", "Ir", "Ir", "Ir", "Ir", "Ir", "Ir", "Ir", "Ir", "Ir", "Ir", "Ir", "Ir", "Ir", "Ir", "Ir", "Ir", "Ir", "Ir", "Ir", "Ir", "Ir", "Ir", "Ir", "Ir", "Ir", "Ir", "Ir", "Ir", "Ir", "Ir", "Ir", "Ir", "Ir", "Ir", "Ir", "Ir", "Ir", "Ir", "Ir", "Ir", "Ir", "Ir", "Ir", "Ir", "Ir", "Ir", "Ir", "Ir", "Ir", "Ir", "Ir", "Ir", "Ir", "Ir", "Ir", "Ir", "Ir", "Ir", "Ir", "Ir", "Ir", "Ir", "Ir", "Ir"], "cartesian_positions_angstrom": [[-5.231, 3.881, -15.82], [-6.627, 6.317, -15.81], [-3.196, 11.451, -15.813], [-0.111, 0.491, -15.807], [-5.59, 10.087, -15.803], [-1.821, 9.05, -15.792], [-4.211, 7.687, -15.803], [1.968, 8.032, -15.79], [0.614, 10.438, -15.776], [0.925, 4.251, -15.78], [-2.829, 5.29, -15.779], [-0.445, 6.644, -15.757], [-1.481, 2.872, -15.772], [-4.731, 5.804, -14.018], [-7.131, 4.417, -14.007], [-5.08, 11.969, -13.983], [0.086, 8.549, -13.971], [-6.098, 8.214, -13.963], [-1.292, 10.969, -13.96], [-3.718, 9.57, -13.934], [1.479, 6.157, -13.929], [-3.344, 3.388, -13.928], [0.427, 2.342, -13.923], [-2.362, 7.14, -13.905], [2.465, 9.913, -13.877], [-0.988, 4.763, -13.871], [-5.26, 3.987, -12.212], [-1.778, 9.105, -12.193], [-0.011, 0.354, -12.184], [-5.323, 10.296, -12.12], [0.97, 4.24, -12.165], [-4.66, 7.425, -11.843], [1.494, 7.902, -11.763], [-2.113, 2.677, -11.574], [-1.877, 5.906, -11.443], [-2.2, 11.004, -9.779], [-4.853, 11.033, -9.445], [0.121, 6.754, -9.422], [-0.047, 2.339, -9.363], [-4.14, 6.633, -9.278], [-4.065, 2.169, -9.172], [-4.459, 4.422, -7.809], [-4.49, 8.841, -7.857], [-0.063, 0.208, -7.856], [0.014, 4.482, -7.879], [-0.001, 8.832, -7.806], [-6.702, 4.468, -6.376], [2.234, 4.468, -6.376], [2.234, 8.936, -6.376], [-2.234, 4.468, -6.376], [-2.234, 8.936, -6.376], [-2.234, 11.169, -4.653], [-6.702, 6.702, -4.653], [2.234, 6.702, -4.653], [-2.234, 2.234, -4.653], [-2.234, 6.702, -4.653], [0.0, 11.169, -2.929], [-4.468, 6.702, -2.929], [-4.468, 11.169, -2.929], [0.0, 2.234, -2.929], [0.0, 6.702, -2.929], [-4.468, 4.468, -1.464], [-4.468, 8.936, -1.464], [0.0, 0.0, -1.464], [0.0, 4.468, -1.464], [0.0, 8.936, -1.464], [-6.702, 4.468, 0.0], [2.234, 4.468, 0.0], [2.234, 8.936, 0.0], [-2.234, 4.468, 0.0], [-2.234, 8.936, 0.0], [-2.234, 11.169, 1.724], [-6.702, 6.702, 1.724], [2.234, 6.702, 1.724], [-2.234, 2.234, 1.724], [-2.234, 6.702, 1.724], [0.0, 11.169, 3.447], [-4.468, 6.702, 3.447], [-4.468, 11.169, 3.447], [0.0, 2.234, 3.447], [0.0, 6.702, 3.447], [-4.468, 4.468, 4.912], [-4.468, 8.936, 4.912], [0.0, 0.0, 4.912], [0.0, 4.468, 4.912], [0.0, 8.936, 4.912], [-6.702, 4.468, 6.376], [2.234, 4.468, 6.376], [2.234, 8.936, 6.376], [-2.234, 4.468, 6.376], [-2.234, 8.936, 6.376], [-1.932, 11.144, 8.08], [-6.56, 6.73, 8.089], [2.161, 6.686, 8.062], [-2.343, 2.276, 8.089], [-2.319, 6.658, 8.275], [-4.361, 11.047, 9.476], [0.055, 0.103, 9.644], [0.062, 6.514, 9.836], [-0.071, 2.596, 9.775], [-4.624, 6.781, 10.012], [0.132, 11.103, 10.083], [-5.709, 6.13, 12.405], [0.576, 6.167, 12.374], [-2.277, 4.948, 12.416], [-4.813, 3.355, 12.437], [1.317, 9.985, 12.453], [-1.328, 8.694, 12.454], [-0.666, 2.519, 12.451], [-5.068, 9.553, 12.518], [-8.33, 4.345, 12.496], [3.12, 9.47, 14.182], [-2.738, 2.952, 14.177], [0.707, 8.1, 14.197], [-1.703, 6.749, 14.224], [-7.831, 6.39, 14.198], [-0.298, 4.35, 14.209], [-6.466, 3.971, 14.253], [-4.121, 5.35, 14.261], [-4.474, 11.499, 14.266], [-0.667, 10.509, 14.266], [-3.109, 9.133, 14.288], [2.069, 5.695, 14.304], [-5.49, 7.742, 14.329], [1.243, 10.007, 16.077], [-0.825, 2.426, 16.066], [2.579, 7.596, 16.082], [-8.393, 4.503, 16.093], [-2.201, 4.832, 16.096], [1.546, 3.791, 16.089], [-1.174, 8.595, 16.108], [0.182, 6.22, 16.114], [-4.608, 3.454, 16.104], [-3.595, 7.242, 16.12], [-2.558, 11.021, 16.117], [-5.992, 5.849, 16.124], [-4.966, 9.66, 16.141], [3.113, 9.479, 17.965], [-2.708, 2.938, 17.98], [-0.668, 10.508, 17.975], [-6.505, 3.96, 17.984], [-7.896, 6.383, 17.984], [-0.325, 4.318, 17.974], [-1.71, 6.72, 17.999], [-4.095, 5.36, 17.986], [-5.472, 7.747, 17.991], [2.067, 5.71, 17.983], [0.715, 8.105, 17.977], [-3.062, 9.131, 17.991], [-4.442, 11.553, 17.992], [-0.839, 2.432, 19.882], [-2.216, 4.827, 19.883], [-4.611, 3.459, 19.876], [-6.0, 5.874, 19.874], [1.566, 3.806, 19.877], [0.196, 6.208, 19.872], [-1.179, 8.621, 19.881], [-3.597, 7.241, 19.884], [-4.97, 9.651, 19.886], [2.599, 7.59, 19.876], [1.229, 9.99, 19.874], [-2.555, 11.022, 19.873], [-8.399, 4.496, 19.882], [-0.308, 4.317, 21.77], [-1.7, 6.737, 21.763], [-4.11, 5.341, 21.774], [-5.496, 7.768, 21.775], [2.083, 5.695, 21.789], [0.702, 8.087, 21.765], [-0.671, 10.508, 21.778], [-3.062, 9.125, 21.768], [-4.451, 11.553, 21.77], [3.129, 9.468, 21.772], [-2.736, 2.954, 21.769], [-6.504, 3.991, 21.764], [-7.887, 6.378, 21.782]]}}, {"contact_face": "(100)", "contact_strains_percent": [1.9, 1.9], "area_angstrom2": 99.8, "formula": "Cd20Ir90Te44Zn20", "electron_barrier_eV": 0.85, "hole_barrier_eV": 0.62, "interface_energy_J_per_m2": 1.39, "rough_electron_barriers_at_the_semiconductors_upper_and_lower_faces_from_the_field_in_its_middle_eV": [1.23, 0.47], "depth_of_the_deepest_atom_whose_bonding_differs_from_the_bulks_angstrom": 3.6, "k_mesh": [4, 4, 1], "largest_force_eV_per_angstrom": 0.1, "relaxation_settled": true, "thickest_mixed_layer_angstrom": 0.0, "contact_atoms": 90, "contact_atoms_over_3.6_angstrom_from_the_semiconductors": 60, "structure_from_the_learned_potential": {"lattice_angstrom": [[4.468, 8.936, 0.0], [-8.936, 4.468, 0.0], [-0.758, 2.759, 39.304]], "species": ["Ir", "Ir", "Ir", "Ir", "Ir", "Ir", "Ir", "Ir", "Ir", "Ir", "Ir", "Ir", "Ir", "Ir", "Ir", "Ir", "Ir", "Ir", "Ir", "Ir", "Ir", "Ir", "Ir", "Ir", "Ir", "Te", "Te", "Te", "Te", "Te", "Cd", "Cd", "Cd", "Cd", "Te", "Te", "Te", "Cd", "Te", "Te", "Zn", "Zn", "Zn", "Zn", "Zn", "Te", "Te", "Te", "Te", "Te", "Cd", "Cd", "Cd", "Cd", "Cd", "Te", "Te", "Te", "Te", "Te", "Zn", "Zn", "Zn", "Zn", "Zn", "Te", "Te", "Te", "Te", "Te", "Cd", "Cd", "Cd", "Cd", "Cd", "Te", "Te", "Te", "Te", "Te", "Zn", "Zn", "Zn", "Zn", "Zn", "Te", "Te", "Te", "Te", "Te", "Cd", "Cd", "Cd", "Cd", "Cd", "Te", "Te", "Te", "Te", "Te", "Te", "Te", "Te", "Zn", "Zn", "Zn", "Zn", "Te", "Zn", "Ir", "Ir", "Ir", "Ir", "Ir", "Ir", "Ir", "Ir", "Ir", "Ir", "Ir", "Ir", "Ir", "Ir", "Ir", "Ir", "Ir", "Ir", "Ir", "Ir", "Ir", "Ir", "Ir", "Ir", "Ir", "Ir", "Ir", "Ir", "Ir", "Ir", "Ir", "Ir", "Ir", "Ir", "Ir", "Ir", "Ir", "Ir", "Ir", "Ir", "Ir", "Ir", "Ir", "Ir", "Ir", "Ir", "Ir", "Ir", "Ir", "Ir", "Ir", "Ir", "Ir", "Ir", "Ir", "Ir", "Ir", "Ir", "Ir", "Ir", "Ir", "Ir", "Ir", "Ir", "Ir"], "cartesian_positions_angstrom": [[-2.207, 6.679, -15.914], [-2.502, 9.453, -15.896], [-2.833, 12.24, -15.878], [-1.859, 3.965, -15.872], [-4.567, 3.625, -15.856], [-5.284, 9.112, -15.836], [0.956, 4.312, -15.833], [-1.521, 1.166, -15.847], [0.272, 9.768, -15.838], [-4.891, 6.376, -15.829], [3.319, 7.392, -15.832], [-7.642, 6.01, -15.831], [0.587, 7.04, -15.816], [-0.306, 2.739, -14.085], [-3.654, 7.898, -14.053], [-0.775, 5.526, -14.036], [-1.316, 11.005, -14.038], [-1.014, 8.204, -14.03], [-4.38, 13.415, -14.02], [-4.049, 10.667, -14.02], [-3.005, 2.394, -13.972], [-5.99, 4.868, -13.915], [1.84, 8.582, -13.87], [-6.436, 7.534, -13.862], [2.102, 5.86, -13.836], [-3.453, 4.708, -12.924], [0.086, 9.742, -12.244], [-2.831, 12.23, -12.25], [0.598, 4.316, -12.232], [-4.989, 9.083, -12.2], [-1.176, 1.301, -11.89], [-1.967, 7.034, -11.676], [2.084, 7.272, -11.422], [-6.369, 6.236, -11.368], [0.133, 2.052, -9.484], [-0.028, 6.788, -9.469], [-4.261, 6.678, -9.475], [-2.274, 11.238, -9.371], [-4.103, 2.337, -9.163], [-4.93, 11.157, -9.136], [-4.425, 4.605, -7.81], [-4.514, 8.757, -7.841], [-0.026, 0.052, -7.789], [-0.002, 4.456, -7.965], [0.028, 8.93, -7.846], [-6.702, 4.468, -6.376], [2.234, 4.468, -6.376], [2.234, 8.936, -6.376], [-2.234, 4.468, -6.376], [-2.234, 8.936, -6.376], [-2.234, 11.169, -4.653], [-6.702, 6.702, -4.653], [2.234, 6.702, -4.653], [-2.234, 2.234, -4.653], [-2.234, 6.702, -4.653], [0.0, 11.169, -2.929], [-4.468, 6.702, -2.929], [-4.468, 11.169, -2.929], [0.0, 2.234, -2.929], [0.0, 6.702, -2.929], [-4.468, 4.468, -1.464], [-4.468, 8.936, -1.464], [0.0, 0.0, -1.464], [0.0, 4.468, -1.464], [0.0, 8.936, -1.464], [-6.702, 4.468, 0.0], [2.234, 4.468, 0.0], [2.234, 8.936, 0.0], [-2.234, 4.468, 0.0], [-2.234, 8.936, 0.0], [-2.234, 11.169, 1.724], [-6.702, 6.702, 1.724], [2.234, 6.702, 1.724], [-2.234, 2.234, 1.724], [-2.234, 6.702, 1.724], [0.0, 11.169, 3.447], [-4.468, 6.702, 3.447], [-4.468, 11.169, 3.447], [0.0, 2.234, 3.447], [0.0, 6.702, 3.447], [-4.468, 4.468, 4.912], [-4.468, 8.936, 4.912], [0.0, 0.0, 4.912], [0.0, 4.468, 4.912], [0.0, 8.936, 4.912], [-6.702, 4.468, 6.376], [2.234, 4.468, 6.376], [2.234, 8.936, 6.376], [-2.234, 4.468, 6.376], [-2.234, 8.936, 6.376], [-2.257, 11.175, 8.089], [-6.662, 6.685, 8.077], [2.355, 6.689, 8.096], [-2.151, 2.218, 8.181], [-2.216, 6.687, 8.16], [0.076, 6.546, 9.719], [-4.435, 11.432, 9.808], [-4.497, 6.868, 9.793], [0.139, 2.469, 9.835], [-4.534, 2.262, 9.908], [2.874, 8.813, 11.745], [-6.084, 9.251, 12.117], [-2.849, 9.418, 12.149], [-5.243, 6.25, 12.168], [-5.155, 3.595, 12.154], [-8.087, 6.027, 12.176], [0.016, 9.841, 12.171], [-2.082, 4.033, 12.197], [0.105, 6.961, 12.207], [1.376, 8.574, 13.909], [-4.119, 7.879, 13.928], [-4.489, 10.645, 13.922], [-6.545, 4.811, 13.922], [-6.891, 7.55, 13.94], [4.155, 8.93, 13.942], [-1.346, 8.235, 13.955], [-1.716, 11.013, 13.963], [-3.773, 5.161, 13.971], [-3.427, 2.435, 13.993], [-0.666, 2.767, 14.03], [-1.017, 5.541, 14.046], [1.652, 5.871, 14.068], [-3.279, 12.214, 15.798], [-5.362, 6.352, 15.809], [-0.169, 9.785, 15.813], [-8.07, 5.989, 15.825], [-2.582, 6.723, 15.825], [-4.986, 3.627, 15.826], [-1.871, 1.203, 15.828], [2.907, 7.4, 15.831], [-5.657, 9.094, 15.833], [-2.935, 9.466, 15.842], [0.503, 4.3, 15.867], [0.165, 7.092, 15.89], [-2.242, 3.968, 15.884], [-3.439, 2.403, 17.724], [-3.785, 5.177, 17.74], [4.119, 8.932, 17.744], [-0.682, 2.753, 17.744], [-1.04, 5.519, 17.753], [-1.415, 8.273, 17.756], [-1.72, 11.004, 17.722], [-6.521, 4.804, 17.75], [-6.881, 7.578, 17.738], [1.725, 5.84, 17.737], [1.37, 8.624, 17.753], [-4.135, 7.902, 17.724], [-4.472, 10.661, 17.729], [-2.25, 3.962, 19.65], [-2.584, 6.716, 19.657], [-8.074, 6.024, 19.65], [0.493, 4.308, 19.666], [0.188, 7.044, 19.66], [-0.177, 9.792, 19.639], [-4.989, 3.591, 19.642], [-5.332, 6.366, 19.632], [-5.684, 9.125, 19.645], [2.919, 7.412, 19.637], [-1.892, 1.215, 19.65], [-2.941, 9.461, 19.656], [-3.254, 12.224, 19.652], [-1.044, 5.504, 21.579], [-1.346, 8.251, 21.551], [-6.863, 7.59, 21.557], [1.707, 5.85, 21.571], [1.378, 8.611, 21.584], [-3.446, 2.384, 21.543], [-3.801, 5.162, 21.553], [-4.154, 7.902, 21.566], [-4.501, 10.701, 21.531], [4.125, 8.951, 21.568], [-0.705, 2.765, 21.537], [-1.725, 11.0, 21.555], [-6.519, 4.819, 21.566]]}, "structure_relaxed_in_r2scan": {"lattice_angstrom": [[4.468, 8.936, 0.0], [-8.936, 4.468, 0.0], [-0.749, 2.756, 39.261]], "species": ["Ir", "Ir", "Ir", "Ir", "Ir", "Ir", "Ir", "Ir", "Ir", "Ir", "Ir", "Ir", "Ir", "Ir", "Ir", "Ir", "Ir", "Ir", "Ir", "Ir", "Ir", "Ir", "Ir", "Ir", "Ir", "Te", "Te", "Te", "Te", "Te", "Cd", "Cd", "Cd", "Cd", "Te", "Te", "Te", "Cd", "Te", "Te", "Zn", "Zn", "Zn", "Zn", "Zn", "Te", "Te", "Te", "Te", "Te", "Cd", "Cd", "Cd", "Cd", "Cd", "Te", "Te", "Te", "Te", "Te", "Zn", "Zn", "Zn", "Zn", "Zn", "Te", "Te", "Te", "Te", "Te", "Cd", "Cd", "Cd", "Cd", "Cd", "Te", "Te", "Te", "Te", "Te", "Zn", "Zn", "Zn", "Zn", "Zn", "Te", "Te", "Te", "Te", "Te", "Cd", "Cd", "Cd", "Cd", "Cd", "Te", "Te", "Te", "Te", "Te", "Te", "Te", "Te", "Zn", "Zn", "Zn", "Zn", "Te", "Zn", "Ir", "Ir", "Ir", "Ir", "Ir", "Ir", "Ir", "Ir", "Ir", "Ir", "Ir", "Ir", "Ir", "Ir", "Ir", "Ir", "Ir", "Ir", "Ir", "Ir", "Ir", "Ir", "Ir", "Ir", "Ir", "Ir", "Ir", "Ir", "Ir", "Ir", "Ir", "Ir", "Ir", "Ir", "Ir", "Ir", "Ir", "Ir", "Ir", "Ir", "Ir", "Ir", "Ir", "Ir", "Ir", "Ir", "Ir", "Ir", "Ir", "Ir", "Ir", "Ir", "Ir", "Ir", "Ir", "Ir", "Ir", "Ir", "Ir", "Ir", "Ir", "Ir", "Ir", "Ir", "Ir"], "cartesian_positions_angstrom": [[-2.187, 6.697, -15.923], [-2.504, 9.441, -15.88], [-2.84, 12.228, -15.871], [-1.86, 3.94, -15.882], [-4.581, 3.619, -15.882], [-5.258, 9.11, -15.847], [0.93, 4.314, -15.842], [-1.503, 1.186, -15.862], [0.243, 9.778, -15.853], [-4.929, 6.376, -15.872], [3.292, 7.406, -15.836], [-7.634, 6.014, -15.83], [0.572, 7.027, -15.828], [-0.314, 2.742, -14.093], [-3.665, 7.831, -14.056], [-0.822, 5.502, -14.023], [-1.31, 11.016, -14.046], [-1.012, 8.197, -14.039], [-4.395, 13.42, -14.027], [-4.044, 10.663, -14.043], [-3.019, 2.4, -13.999], [-5.97, 4.866, -13.929], [1.825, 8.585, -13.92], [-6.458, 7.553, -13.888], [2.109, 5.854, -13.869], [-3.421, 4.744, -12.907], [0.098, 9.732, -12.26], [-2.831, 12.27, -12.274], [0.613, 4.311, -12.259], [-4.975, 9.056, -12.226], [-1.187, 1.341, -11.907], [-1.905, 7.041, -11.68], [2.136, 7.271, -11.462], [-6.337, 6.219, -11.383], [0.152, 2.065, -9.47], [0.001, 6.793, -9.455], [-4.25, 6.666, -9.453], [-2.265, 11.255, -9.427], [-4.095, 2.338, -9.17], [-4.919, 11.144, -9.14], [-4.434, 4.587, -7.808], [-4.516, 8.753, -7.842], [-0.03, 0.044, -7.802], [-0.002, 4.463, -7.954], [0.021, 8.95, -7.848], [-6.702, 4.468, -6.376], [2.234, 4.468, -6.376], [2.234, 8.936, -6.376], [-2.234, 4.468, -6.376], [-2.234, 8.936, -6.376], [-2.234, 11.169, -4.653], [-6.702, 6.702, -4.653], [2.234, 6.702, -4.653], [-2.234, 2.234, -4.653], [-2.234, 6.702, -4.653], [0.0, 11.169, -2.929], [-4.468, 6.702, -2.929], [-4.468, 11.169, -2.929], [0.0, 2.234, -2.929], [0.0, 6.702, -2.929], [-4.468, 4.468, -1.464], [-4.468, 8.936, -1.464], [0.0, 0.0, -1.464], [0.0, 4.468, -1.464], [0.0, 8.936, -1.464], [-6.702, 4.468, 0.0], [2.234, 4.468, 0.0], [2.234, 8.936, 0.0], [-2.234, 4.468, 0.0], [-2.234, 8.936, 0.0], [-2.234, 11.169, 1.724], [-6.702, 6.702, 1.724], [2.234, 6.702, 1.724], [-2.234, 2.234, 1.724], [-2.234, 6.702, 1.724], [0.0, 11.169, 3.447], [-4.468, 6.702, 3.447], [-4.468, 11.169, 3.447], [0.0, 2.234, 3.447], [0.0, 6.702, 3.447], [-4.468, 4.468, 4.912], [-4.468, 8.936, 4.912], [0.0, 0.0, 4.912], [0.0, 4.468, 4.912], [0.0, 8.936, 4.912], [-6.702, 4.468, 6.376], [2.234, 4.468, 6.376], [2.234, 8.936, 6.376], [-2.234, 4.468, 6.376], [-2.234, 8.936, 6.376], [-2.283, 11.183, 8.09], [-6.672, 6.681, 8.084], [2.301, 6.693, 8.09], [-2.176, 2.22, 8.168], [-2.227, 6.687, 8.159], [0.05, 6.485, 9.738], [-4.491, 11.357, 9.818], [-4.506, 6.907, 9.781], [0.113, 2.424, 9.833], [-4.548, 2.273, 9.904], [2.929, 8.796, 11.762], [-6.095, 9.237, 12.153], [-2.812, 9.421, 12.184], [-5.209, 6.246, 12.18], [-5.188, 3.594, 12.166], [-8.081, 6.061, 12.212], [0.048, 9.856, 12.177], [-2.084, 4.043, 12.233], [0.091, 6.956, 12.231], [1.388, 8.576, 13.924], [-4.14, 7.901, 13.943], [-4.49, 10.636, 13.952], [-6.538, 4.814, 13.974], [-6.893, 7.555, 13.984], [4.161, 8.935, 13.976], [-1.341, 8.243, 14.003], [-1.698, 11.011, 14.001], [-3.77, 5.162, 14.003], [-3.427, 2.439, 14.014], [-0.669, 2.764, 14.063], [-1.011, 5.529, 14.076], [1.656, 5.878, 14.086], [-3.277, 12.211, 15.813], [-5.324, 6.362, 15.832], [-0.142, 9.789, 15.83], [-8.067, 6.008, 15.842], [-2.591, 6.737, 15.834], [-4.979, 3.619, 15.839], [-1.888, 1.219, 15.832], [2.931, 7.405, 15.844], [-5.657, 9.101, 15.845], [-2.938, 9.473, 15.842], [0.509, 4.299, 15.875], [0.174, 7.089, 15.886], [-2.243, 3.958, 15.881], [-3.437, 2.405, 17.741], [-3.783, 5.178, 17.735], [4.124, 8.937, 17.731], [-0.685, 2.749, 17.743], [-1.038, 5.515, 17.727], [-1.404, 8.273, 17.741], [-1.713, 11.001, 17.722], [-6.526, 4.808, 17.728], [-6.867, 7.576, 17.738], [1.728, 5.843, 17.739], [1.394, 8.609, 17.745], [-4.122, 7.912, 17.739], [-4.475, 10.661, 17.736], [-2.239, 3.961, 19.633], [-2.573, 6.716, 19.639], [-8.08, 6.025, 19.627], [0.495, 4.309, 19.638], [0.182, 7.048, 19.638], [-0.169, 9.8, 19.621], [-4.989, 3.596, 19.626], [-5.327, 6.36, 19.625], [-5.679, 9.121, 19.631], [2.928, 7.408, 19.629], [-1.885, 1.206, 19.637], [-2.928, 9.462, 19.635], [-3.245, 12.218, 19.632], [-1.027, 5.506, 21.538], [-1.347, 8.242, 21.528], [-6.872, 7.589, 21.523], [1.709, 5.861, 21.535], [1.376, 8.617, 21.545], [-3.44, 2.402, 21.518], [-3.79, 5.162, 21.513], [-4.148, 7.898, 21.525], [-4.473, 10.689, 21.513], [4.125, 8.944, 21.544], [-0.682, 2.758, 21.528], [-1.713, 11.002, 21.515], [-6.53, 4.824, 21.522]]}}, {"contact_face": "(111)", "contact_strains_percent": [3.9, 0.0], "area_angstrom2": 99.8, "formula": "Cd20Ir90Te44Zn21", "electron_barrier_eV": 0.87, "hole_barrier_eV": 0.61, "interface_energy_J_per_m2": 1.4, "rough_electron_barriers_at_the_semiconductors_upper_and_lower_faces_from_the_field_in_its_middle_eV": [1.06, 0.67], "depth_of_the_deepest_atom_whose_bonding_differs_from_the_bulks_angstrom": 3.5, "k_mesh": [4, 4, 1], "largest_force_eV_per_angstrom": 0.076, "relaxation_settled": true, "thickest_mixed_layer_angstrom": 0.0, "contact_atoms": 90, "contact_atoms_over_3.6_angstrom_from_the_semiconductors": 60, "structure_from_the_learned_potential": {"lattice_angstrom": [[4.468, 8.936, 0.0], [-8.936, 4.468, 0.0], [1.225, 1.827, 39.628]], "species": ["Ir", "Ir", "Ir", "Ir", "Ir", "Ir", "Ir", "Ir", "Ir", "Ir", "Ir", "Ir", "Ir", "Ir", "Ir", "Ir", "Ir", "Ir", "Ir", "Ir", "Ir", "Ir", "Ir", "Ir", "Ir", "Ir", "Ir", "Ir", "Ir", "Ir", "Te", "Te", "Te", "Te", "Te", "Cd", "Cd", "Cd", "Cd", "Cd", "Te", "Te", "Te", "Te", "Te", "Zn", "Zn", "Zn", "Zn", "Zn", "Te", "Te", "Te", "Te", "Te", "Cd", "Cd", "Cd", "Cd", "Cd", "Te", "Te", "Te", "Te", "Te", "Zn", "Zn", "Zn", "Zn", "Zn", "Te", "Te", "Te", "Te", "Te", "Cd", "Cd", "Cd", "Cd", "Cd", "Te", "Te", "Te", "Te", "Te", "Zn", "Zn", "Zn", "Zn", "Zn", "Te", "Te", "Te", "Te", "Te", "Cd", "Cd", "Cd", "Cd", "Cd", "Te", "Te", "Te", "Te", "Te", "Te", "Zn", "Zn", "Te", "Te", "Te", "Zn", "Zn", "Zn", "Zn", "Ir", "Ir", "Ir", "Ir", "Ir", "Ir", "Ir", "Ir", "Ir", "Ir", "Ir", "Ir", "Ir", "Ir", "Ir", "Ir", "Ir", "Ir", "Ir", "Ir", "Ir", "Ir", "Ir", "Ir", "Ir", "Ir", "Ir", "Ir", "Ir", "Ir", "Ir", "Ir", "Ir", "Ir", "Ir", "Ir", "Ir", "Ir", "Ir", "Ir", "Ir", "Ir", "Ir", "Ir", "Ir", "Ir", "Ir", "Ir", "Ir", "Ir", "Ir", "Ir", "Ir", "Ir", "Ir", "Ir", "Ir", "Ir", "Ir", "Ir"], "cartesian_positions_angstrom": [[-5.876, 8.507, -16.666], [-1.696, 4.928, -16.653], [-0.197, 0.465, -16.654], [-2.276, 2.244, -16.668], [0.385, 3.15, -16.666], [1.57, 8.503, -16.638], [-6.444, 5.819, -16.629], [0.993, 5.834, -16.638], [-0.508, 10.271, -16.594], [-3.198, 9.39, -16.589], [-4.369, 4.042, -16.606], [-2.566, 12.072, -16.577], [-1.092, 7.614, -16.601], [-5.24, 11.196, -16.594], [-3.776, 6.697, -16.598], [-3.839, 2.525, -14.505], [1.457, 4.319, -14.511], [2.712, 9.728, -14.493], [-1.176, 3.382, -14.501], [0.863, 1.682, -14.501], [2.079, 7.003, -14.477], [-0.564, 6.096, -14.463], [-5.352, 7.019, -14.465], [-2.722, 7.861, -14.421], [-4.157, 12.392, -14.406], [-4.808, 9.694, -14.408], [-5.913, 4.334, -14.373], [-2.091, 10.57, -14.364], [-3.274, 5.191, -14.365], [0.023, 8.781, -14.301], [-1.5, 4.784, -12.359], [1.83, 8.595, -12.332], [-7.536, 4.868, -12.326], [-6.19, 8.68, -12.294], [-1.724, 8.891, -12.266], [-4.902, 3.024, -12.089], [-3.98, 10.929, -12.051], [-4.073, 6.438, -12.023], [-2.138, 2.207, -10.663], [2.102, 6.334, -10.272], [-0.175, 11.227, -9.357], [0.259, 2.278, -9.364], [-4.603, 6.656, -9.331], [-4.28, 11.165, -9.254], [-0.388, 6.657, -9.292], [-4.448, 4.51, -7.858], [-4.442, 8.845, -7.866], [0.016, 0.136, -7.839], [-0.022, 4.438, -7.833], [-0.009, 8.822, -7.84], [-6.702, 4.468, -6.376], [2.234, 4.468, -6.376], [2.234, 8.936, -6.376], [-2.234, 4.468, -6.376], [-2.234, 8.936, -6.376], [-2.234, 11.169, -4.653], [-6.702, 6.702, -4.653], [2.234, 6.702, -4.653], [-2.234, 2.234, -4.653], [-2.234, 6.702, -4.653], [0.0, 11.169, -2.929], [-4.468, 6.702, -2.929], [-4.468, 11.169, -2.929], [0.0, 2.234, -2.929], [0.0, 6.702, -2.929], [-4.468, 4.468, -1.464], [-4.468, 8.936, -1.464], [0.0, 0.0, -1.464], [0.0, 4.468, -1.464], [0.0, 8.936, -1.464], [-6.702, 4.468, 0.0], [2.234, 4.468, 0.0], [2.234, 8.936, 0.0], [-2.234, 4.468, 0.0], [-2.234, 8.936, 0.0], [-2.234, 11.169, 1.724], [-6.702, 6.702, 1.724], [2.234, 6.702, 1.724], [-2.234, 2.234, 1.724], [-2.234, 6.702, 1.724], [0.0, 11.169, 3.447], [-4.468, 6.702, 3.447], [-4.468, 11.169, 3.447], [0.0, 2.234, 3.447], [0.0, 6.702, 3.447], [-4.468, 4.468, 4.912], [-4.468, 8.936, 4.912], [0.0, 0.0, 4.912], [0.0, 4.468, 4.912], [0.0, 8.936, 4.912], [-6.702, 4.468, 6.376], [2.234, 4.468, 6.376], [2.234, 8.936, 6.376], [-2.234, 4.468, 6.376], [-2.234, 8.936, 6.376], [-2.238, 11.166, 8.078], [-6.793, 6.719, 8.075], [2.285, 6.691, 8.155], [-2.207, 2.223, 8.164], [-2.271, 6.708, 8.135], [-4.579, 6.173, 9.645], [-0.019, 7.218, 9.689], [-4.378, 10.772, 9.793], [0.04, 2.68, 9.82], [-0.069, 11.102, 10.004], [-2.448, 4.337, 12.103], [-3.558, 11.625, 12.11], [-5.439, 3.475, 12.099], [3.177, 8.969, 12.139], [-2.743, 8.606, 12.142], [1.834, 4.971, 12.152], [-4.995, 6.474, 12.122], [1.05, 2.078, 12.146], [0.201, 9.613, 12.137], [-0.44, 6.667, 12.137], [-4.257, 4.716, 14.043], [-0.954, 8.306, 14.091], [-6.919, 3.808, 14.14], [0.53, 3.806, 14.191], [-5.159, 11.857, 14.197], [-6.357, 6.486, 14.206], [-0.105, 1.155, 14.211], [-1.549, 5.607, 14.202], [-3.713, 7.385, 14.212], [1.135, 6.496, 14.215], [-3.103, 10.108, 14.22], [1.662, 9.208, 14.225], [-2.152, 2.931, 14.252], [-0.365, 10.995, 14.264], [-5.71, 9.191, 14.284], [-0.484, 6.807, 16.372], [-5.817, 4.999, 16.373], [1.001, 2.31, 16.398], [-3.158, 5.908, 16.391], [0.093, 9.455, 16.406], [-1.979, 11.266, 16.401], [-4.637, 10.382, 16.416], [-4.036, 13.049, 16.398], [-5.248, 7.664, 16.412], [-1.055, 4.111, 16.404], [2.178, 7.691, 16.416], [-1.678, 1.421, 16.42], [-3.749, 3.228, 16.408], [-2.555, 8.578, 16.421], [1.621, 4.999, 16.45], [-0.589, 2.602, 18.585], [3.305, 8.855, 18.609], [2.7, 6.188, 18.596], [-6.82, 7.969, 18.602], [-2.664, 4.4, 18.594], [-3.262, 1.724, 18.584], [0.623, 7.989, 18.594], [0.015, 5.287, 18.57], [-4.738, 6.168, 18.598], [-5.331, 3.513, 18.586], [-1.487, 9.768, 18.598], [-2.06, 7.08, 18.587], [-7.434, 5.282, 18.584], [-3.536, 11.558, 18.606], [-4.137, 8.861, 18.597], [-2.177, 2.888, 20.819], [1.708, 9.166, 20.81], [1.102, 6.489, 20.793], [0.518, 3.784, 20.782], [-4.255, 4.672, 20.847], [-0.38, 10.938, 20.821], [-0.986, 8.258, 20.822], [-1.552, 5.588, 20.8], [-6.319, 6.469, 20.805], [-6.909, 3.796, 20.853], [-3.048, 10.05, 20.841], [-3.665, 7.337, 20.808], [-0.05, 1.107, 20.814], [-5.137, 11.834, 20.808], [-5.725, 9.148, 20.803]]}, "structure_relaxed_in_r2scan": {"lattice_angstrom": [[4.468, 8.936, 0.0], [-8.936, 4.468, 0.0], [1.224, 1.805, 39.604]], "species": ["Ir", "Ir", "Ir", "Ir", "Ir", "Ir", "Ir", "Ir", "Ir", "Ir", "Ir", "Ir", "Ir", "Ir", "Ir", "Ir", "Ir", "Ir", "Ir", "Ir", "Ir", "Ir", "Ir", "Ir", "Ir", "Ir", "Ir", "Ir", "Ir", "Ir", "Te", "Te", "Te", "Te", "Te", "Cd", "Cd", "Cd", "Cd", "Cd", "Te", "Te", "Te", "Te", "Te", "Zn", "Zn", "Zn", "Zn", "Zn", "Te", "Te", "Te", "Te", "Te", "Cd", "Cd", "Cd", "Cd", "Cd", "Te", "Te", "Te", "Te", "Te", "Zn", "Zn", "Zn", "Zn", "Zn", "Te", "Te", "Te", "Te", "Te", "Cd", "Cd", "Cd", "Cd", "Cd", "Te", "Te", "Te", "Te", "Te", "Zn", "Zn", "Zn", "Zn", "Zn", "Te", "Te", "Te", "Te", "Te", "Cd", "Cd", "Cd", "Cd", "Cd", "Te", "Te", "Te", "Te", "Te", "Te", "Zn", "Zn", "Te", "Te", "Te", "Zn", "Zn", "Zn", "Zn", "Ir", "Ir", "Ir", "Ir", "Ir", "Ir", "Ir", "Ir", "Ir", "Ir", "Ir", "Ir", "Ir", "Ir", "Ir", "Ir", "Ir", "Ir", "Ir", "Ir", "Ir", "Ir", "Ir", "Ir", "Ir", "Ir", "Ir", "Ir", "Ir", "Ir", "Ir", "Ir", "Ir", "Ir", "Ir", "Ir", "Ir", "Ir", "Ir", "Ir", "Ir", "Ir", "Ir", "Ir", "Ir", "Ir", "Ir", "Ir", "Ir", "Ir", "Ir", "Ir", "Ir", "Ir", "Ir", "Ir", "Ir", "Ir", "Ir", "Ir"], "cartesian_positions_angstrom": [[-5.864, 8.526, -16.657], [-1.691, 4.939, -16.657], [-0.199, 0.473, -16.656], [-2.276, 2.248, -16.651], [0.391, 3.152, -16.659], [1.565, 8.504, -16.632], [-6.422, 5.83, -16.622], [0.99, 5.84, -16.628], [-0.487, 10.29, -16.593], [-3.181, 9.4, -16.596], [-4.363, 4.047, -16.605], [-2.561, 12.078, -16.593], [-1.08, 7.627, -16.597], [-5.24, 11.203, -16.599], [-3.793, 6.702, -16.599], [-3.813, 2.543, -14.49], [1.459, 4.321, -14.513], [2.722, 9.719, -14.494], [-1.176, 3.39, -14.492], [0.865, 1.682, -14.512], [2.087, 7.004, -14.477], [-0.575, 6.095, -14.468], [-5.35, 7.029, -14.44], [-2.746, 7.862, -14.443], [-4.133, 12.396, -14.436], [-4.806, 9.706, -14.4], [-5.924, 4.34, -14.393], [-2.096, 10.563, -14.375], [-3.262, 5.2, -14.376], [0.068, 8.791, -14.258], [-1.498, 4.781, -12.346], [1.858, 8.608, -12.319], [-7.539, 4.857, -12.342], [-6.161, 8.645, -12.321], [-1.701, 8.887, -12.318], [-4.921, 3.0, -12.106], [-3.971, 10.929, -12.068], [-4.017, 6.448, -12.025], [-2.157, 2.236, -10.618], [2.09, 6.348, -10.225], [-0.187, 11.226, -9.352], [0.269, 2.289, -9.373], [-4.652, 6.653, -9.343], [-4.287, 11.164, -9.267], [-0.409, 6.656, -9.293], [-4.441, 4.515, -7.858], [-4.443, 8.83, -7.871], [0.01, 0.171, -7.834], [-0.024, 4.438, -7.83], [-0.002, 8.8, -7.826], [-6.702, 4.468, -6.376], [2.234, 4.468, -6.376], [2.234, 8.936, -6.376], [-2.234, 4.468, -6.376], [-2.234, 8.936, -6.376], [-2.234, 11.169, -4.653], [-6.702, 6.702, -4.653], [2.234, 6.702, -4.653], [-2.234, 2.234, -4.653], [-2.234, 6.702, -4.653], [0.0, 11.169, -2.929], [-4.468, 6.702, -2.929], [-4.468, 11.169, -2.929], [0.0, 2.234, -2.929], [0.0, 6.702, -2.929], [-4.468, 4.468, -1.464], [-4.468, 8.936, -1.464], [0.0, 0.0, -1.464], [0.0, 4.468, -1.464], [0.0, 8.936, -1.464], [-6.702, 4.468, 0.0], [2.234, 4.468, 0.0], [2.234, 8.936, 0.0], [-2.234, 4.468, 0.0], [-2.234, 8.936, 0.0], [-2.234, 11.169, 1.724], [-6.702, 6.702, 1.724], [2.234, 6.702, 1.724], [-2.234, 2.234, 1.724], [-2.234, 6.702, 1.724], [0.0, 11.169, 3.447], [-4.468, 6.702, 3.447], [-4.468, 11.169, 3.447], [0.0, 2.234, 3.447], [0.0, 6.702, 3.447], [-4.468, 4.468, 4.912], [-4.468, 8.936, 4.912], [0.0, 0.0, 4.912], [0.0, 4.468, 4.912], [0.0, 8.936, 4.912], [-6.702, 4.468, 6.376], [2.234, 4.468, 6.376], [2.234, 8.936, 6.376], [-2.234, 4.468, 6.376], [-2.234, 8.936, 6.376], [-2.241, 11.168, 8.082], [-6.803, 6.714, 8.07], [2.288, 6.688, 8.15], [-2.2, 2.215, 8.158], [-2.271, 6.709, 8.126], [-4.578, 6.218, 9.645], [-0.016, 7.219, 9.678], [-4.379, 10.76, 9.788], [0.04, 2.724, 9.803], [-0.067, 11.161, 10.0], [-2.479, 4.342, 12.137], [-3.564, 11.611, 12.115], [-5.474, 3.489, 12.112], [3.18, 8.976, 12.148], [-2.732, 8.608, 12.13], [1.84, 4.959, 12.148], [-5.021, 6.452, 12.13], [1.062, 2.074, 12.122], [0.2, 9.671, 12.131], [-0.385, 6.73, 12.145], [-4.255, 4.709, 14.093], [-0.971, 8.315, 14.128], [-6.917, 3.815, 14.175], [0.536, 3.813, 14.202], [-5.148, 11.874, 14.224], [-6.362, 6.498, 14.229], [-0.108, 1.155, 14.221], [-1.547, 5.609, 14.22], [-3.685, 7.394, 14.22], [1.13, 6.492, 14.232], [-3.079, 10.115, 14.226], [1.665, 9.21, 14.24], [-2.145, 2.932, 14.271], [-0.393, 10.982, 14.27], [-5.713, 9.197, 14.292], [-0.467, 6.812, 16.376], [-5.832, 5.006, 16.384], [1.003, 2.319, 16.4], [-3.166, 5.905, 16.393], [0.097, 9.467, 16.41], [-1.984, 11.269, 16.412], [-4.63, 10.386, 16.414], [-4.031, 13.046, 16.404], [-5.248, 7.67, 16.407], [-1.056, 4.115, 16.401], [2.18, 7.692, 16.411], [-1.672, 1.429, 16.425], [-3.763, 3.221, 16.405], [-2.559, 8.581, 16.429], [1.626, 4.992, 16.446], [-0.586, 2.606, 18.589], [3.294, 8.855, 18.609], [2.698, 6.185, 18.593], [-6.809, 7.956, 18.602], [-2.666, 4.384, 18.59], [-3.257, 1.721, 18.589], [0.62, 7.981, 18.594], [0.023, 5.286, 18.578], [-4.718, 6.167, 18.593], [-5.334, 3.504, 18.597], [-1.48, 9.76, 18.606], [-2.05, 7.075, 18.583], [-7.438, 5.279, 18.6], [-3.545, 11.551, 18.614], [-4.141, 8.858, 18.603], [-2.167, 2.887, 20.798], [1.701, 9.153, 20.794], [1.121, 6.475, 20.779], [0.532, 3.777, 20.769], [-4.244, 4.669, 20.819], [-0.368, 10.938, 20.805], [-0.981, 8.249, 20.806], [-1.547, 5.574, 20.776], [-6.306, 6.464, 20.792], [-6.913, 3.786, 20.822], [-3.041, 10.039, 20.814], [-3.652, 7.344, 20.787], [-0.052, 1.103, 20.788], [-5.137, 11.832, 20.793], [-5.722, 9.14, 20.79]]}}, {"contact_face": "(100)", "contact_strains_percent": [3.9, 3.9], "area_angstrom2": 39.9, "formula": "Cd9Ir35Te16Zn9", "electron_barrier_eV": 0.89, "hole_barrier_eV": 0.59, "interface_energy_J_per_m2": 1.23, "rough_electron_barriers_at_the_semiconductors_upper_and_lower_faces_from_the_field_in_its_middle_eV": [1.11, 0.66], "k_mesh": [4, 4, 1], "largest_force_eV_per_angstrom": 0.1, "relaxation_settled": true, "thickest_mixed_layer_angstrom": 0.0, "contact_atoms": 35, "contact_atoms_over_3.6_angstrom_from_the_semiconductors": 22, "structure_from_the_learned_potential": {"lattice_angstrom": [[4.468, 4.468, 0.0], [-4.468, 4.468, 0.0], [0.295, -0.244, 38.66]], "species": ["Ir", "Ir", "Ir", "Ir", "Ir", "Ir", "Ir", "Ir", "Ir", "Ir", "Te", "Cd", "Cd", "Cd", "Te", "Te", "Zn", "Zn", "Te", "Te", "Cd", "Cd", "Te", "Te", "Zn", "Zn", "Te", "Te", "Cd", "Cd", "Te", "Te", "Zn", "Zn", "Te", "Te", "Cd", "Cd", "Te", "Te", "Zn", "Te", "Zn", "Zn", "Ir", "Ir", "Ir", "Ir", "Ir", "Ir", "Ir", "Ir", "Ir", "Ir", "Ir", "Ir", "Ir", "Ir", "Ir", "Ir", "Ir", "Ir", "Ir", "Ir", "Ir", "Ir", "Ir", "Ir", "Ir"], "cartesian_positions_angstrom": [[2.195, 4.593, -15.565], [-1.452, 2.827, -15.523], [-0.574, 5.5, -15.518], [1.256, 1.883, -15.504], [0.366, 8.183, -15.503], [0.362, 3.698, -13.794], [1.239, 6.376, -13.76], [-0.538, 1.05, -13.691], [-1.421, 7.271, -13.67], [-2.295, 4.624, -13.623], [1.964, 4.606, -11.945], [0.474, 8.095, -11.703], [-1.135, 2.994, -11.644], [-2.045, 5.957, -11.192], [0.154, 2.174, -9.339], [0.043, 6.675, -9.292], [-0.04, -0.052, -7.832], [0.029, 4.373, -7.828], [2.234, 4.468, -6.376], [-2.234, 4.468, -6.376], [2.234, 2.234, -4.653], [2.234, 6.702, -4.653], [0.0, 6.702, -2.929], [0.0, 2.234, -2.929], [0.0, 0.0, -1.464], [0.0, 4.468, -1.464], [2.234, 4.468, 0.0], [-2.234, 4.468, 0.0], [2.234, 2.234, 1.724], [2.234, 6.702, 1.724], [0.0, 6.702, 3.447], [0.0, 2.234, 3.447], [0.0, 0.0, 4.912], [0.0, 4.468, 4.912], [2.234, 4.468, 6.376], [-2.234, 4.468, 6.376], [2.272, 2.279, 8.142], [2.389, 6.703, 8.08], [0.033, 1.877, 9.814], [0.107, 6.58, 9.812], [0.808, 8.015, 11.988], [2.381, 4.227, 12.009], [-0.468, 5.322, 12.039], [-0.993, 2.67, 12.057], [1.547, 6.139, 13.732], [-0.227, 0.77, 13.767], [-2.029, 4.35, 13.765], [-1.124, 7.028, 13.83], [0.654, 3.454, 13.834], [1.538, 1.643, 15.602], [-1.142, 2.564, 15.62], [0.669, 7.904, 15.62], [-0.24, 5.242, 15.624], [2.46, 4.382, 15.657], [0.667, 3.445, 17.493], [-0.234, 0.796, 17.498], [-1.129, 7.032, 17.494], [-2.029, 4.351, 17.495], [1.531, 6.143, 17.51], [-1.135, 2.562, 19.378], [2.44, 4.359, 19.378], [1.564, 1.677, 19.378], [0.651, 7.936, 19.378], [-0.24, 5.237, 19.38], [1.527, 6.132, 21.258], [0.665, 3.45, 21.271], [-0.232, 0.807, 21.249], [-1.114, 7.035, 21.26], [-2.032, 4.35, 21.259]]}, "structure_relaxed_in_r2scan": {"lattice_angstrom": [[4.468, 4.468, 0.0], [-4.468, 4.468, 0.0], [0.294, -0.248, 38.615]], "species": ["Ir", "Ir", "Ir", "Ir", "Ir", "Ir", "Ir", "Ir", "Ir", "Ir", "Te", "Cd", "Cd", "Cd", "Te", "Te", "Zn", "Zn", "Te", "Te", "Cd", "Cd", "Te", "Te", "Zn", "Zn", "Te", "Te", "Cd", "Cd", "Te", "Te", "Zn", "Zn", "Te", "Te", "Cd", "Cd", "Te", "Te", "Zn", "Te", "Zn", "Zn", "Ir", "Ir", "Ir", "Ir", "Ir", "Ir", "Ir", "Ir", "Ir", "Ir", "Ir", "Ir", "Ir", "Ir", "Ir", "Ir", "Ir", "Ir", "Ir", "Ir", "Ir", "Ir", "Ir", "Ir", "Ir"], "cartesian_positions_angstrom": [[2.182, 4.596, -15.548], [-1.416, 2.811, -15.52], [-0.575, 5.512, -15.509], [1.247, 1.877, -15.5], [0.371, 8.17, -15.511], [0.37, 3.697, -13.789], [1.245, 6.373, -13.757], [-0.532, 1.036, -13.684], [-1.415, 7.272, -13.683], [-2.306, 4.6, -13.667], [1.994, 4.609, -11.97], [0.489, 8.066, -11.711], [-1.113, 2.991, -11.656], [-2.068, 5.955, -11.237], [0.161, 2.182, -9.317], [0.025, 6.668, -9.28], [-0.048, -0.059, -7.836], [0.028, 4.369, -7.817], [2.234, 4.468, -6.376], [-2.234, 4.468, -6.376], [2.234, 2.234, -4.653], [2.234, 6.702, -4.653], [0.0, 6.702, -2.929], [0.0, 2.234, -2.929], [0.0, 0.0, -1.464], [0.0, 4.468, -1.464], [2.234, 4.468, 0.0], [-2.234, 4.468, 0.0], [2.234, 2.234, 1.724], [2.234, 6.702, 1.724], [0.0, 6.702, 3.447], [0.0, 2.234, 3.447], [0.0, 0.0, 4.912], [0.0, 4.468, 4.912], [2.234, 4.468, 6.376], [-2.234, 4.468, 6.376], [2.265, 2.291, 8.145], [2.38, 6.702, 8.074], [0.025, 1.873, 9.797], [0.102, 6.596, 9.823], [0.838, 8.023, 12.009], [2.378, 4.222, 12.048], [-0.494, 5.343, 12.047], [-0.95, 2.659, 12.073], [1.549, 6.127, 13.763], [-0.24, 0.757, 13.793], [-2.017, 4.344, 13.803], [-1.125, 7.031, 13.853], [0.658, 3.453, 13.862], [1.527, 1.634, 15.614], [-1.118, 2.548, 15.635], [0.676, 7.894, 15.624], [-0.238, 5.26, 15.634], [2.451, 4.371, 15.666], [0.656, 3.44, 17.493], [-0.224, 0.777, 17.498], [-1.126, 7.023, 17.488], [-2.016, 4.344, 17.494], [1.543, 6.141, 17.5], [-1.138, 2.556, 19.367], [2.444, 4.353, 19.368], [1.569, 1.665, 19.358], [0.66, 7.929, 19.36], [-0.237, 5.229, 19.364], [1.526, 6.132, 21.245], [0.66, 3.44, 21.245], [-0.224, 0.788, 21.231], [-1.116, 7.021, 21.233], [-2.026, 4.344, 21.228]]}}], "notes_on_the_results": {"notes": ["in cell 2 the two interfaces together are rich in the semiconductor's anions, as the search could choose among a face's endings and add atoms; a real contact with fewer to draw on could have another barrier", "the search could add or remove atoms at the chemical potentials given, as if from a reservoir, and the interface energy includes what that gained; had the two crystals been their only source, with pure elements left over or the alloy's proportions shifted, the same cells would give 1.48 J/m², or less if those elements reacted in turn", "along (001) this ordered alloy is a stack of pure planes, and the search tried only three of each face's four endings, so which parent compound's layer meets the contact, and a surplus of up to a plane, may come from that limit or from only a slight preference"]}, "run_times": ["structure search with the learned potential PET-MAD, 5 runs (69 to 176 atoms): 500 to 1,555 s each on 16 vCPUs (AMD EPYC).", "r²SCAN relaxation in our DFT code, 3 runs (174 to 176 atoms): 166 to 318 s each on 60 vCPUs (Intel Xeon).", "r²SCAN single point in our DFT code (176 atoms): 2,521 s on 60 vCPUs (Intel Xeon).", "r²SCAN single point in our DFT code, 2 runs (174 to 175 atoms): 504 to 556 s each on 60 vCPUs (Intel Xeon).", "r²SCAN relaxation in our DFT code (69 atoms): 44 s on 16 vCPUs (AMD EPYC).", "r²SCAN single point in our DFT code (69 atoms): 121 s on 16 vCPUs (AMD EPYC)."]}